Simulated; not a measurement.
{"formula": "W2C", "space_group": "P-31m", "property": "optical response and colour of a metal", "method": {"name": "r²SCAN", "program": "dft", "known_error": "In our tests on 21 metals, its reflectance near 633 nm missed the measured one by 4 percentage points in the median, but by 19 to 28 in copper, TiN and AuAl₂, and in an earlier test by 38 in VN."}, "notes": ["The spectrum is that of independent particles, without local fields or spin–orbit coupling. The free electrons' damping isn't calculated, but taken as 0.1 eV. The transitions between bands are smeared by 0.1 eV, and their lifetimes, which would smooth peaks and dips, are left out.", "A reflectance is a flat surface's at normal incidence, and the colour is that of its mirror reflection in daylight. They and ε are means over polarisations. The film is free-standing and has that mean ε, and the sunlight is AM1.5G. The sphere is far smaller than the wavelength, and a value for a range is a mean over photon energy.", "The lowest plasmon is taken as the first energy at which ε₁ rises through zero with an ε₂ under 2, or under 5 if that zero is sharp."], "caution": "The crystal's structure or ground state is in some doubt; see the notes after the results.", "structure": {"cell": {"a": 5.223, "c": 4.749}, "sites": [["W", "6k", 0.3321, 0, 0.2474], ["C", "1a", 0, 0, 0], ["C", "2d", "1/3", "2/3", 0.5]], "relaxed_in": "r²SCAN", "starting_structure": "a calculated one from the Open Quantum Materials Database"}, "values": {"unscreened_plasma_energy_of_free_electrons_eV": 5.06, "polarisation_of_plasmon_and_onset": "none, as they are those of the mean ε", "lowest_plasmon_eV": null, "interband_onset_eV": null, "reflectance_percent": {"450 nm": 50, "550 nm": 51, "633 nm": 52, "650 nm": 53}, "permittivity_at_633_nm": {"ε1": 1.3, "ε2": 19}, "interband_ε2": {"0.5 eV": 110, "0.75 eV": 67, "1 eV": 40, "1.25 eV": 27, "1.5 eV": 22, "2 eV": 19, "3 eV": 18, "5 eV": 12}, "colour_CIELAB": {"L*": 77, "a*": 0, "b*": 1, "C*": 1}, "sunlight_absorbed_by_an_opaque_piece_percent": 39, "daylight_through_a_10_nm_film_percent": 22, "width_of_hyperbolic_range_eV": 0.0, "absorption_of_a_small_sphere_in_water_um2_per_um3": {"400 to 700 nm": 12, "700 to 1350 nm": 5.1}, "mean_interband_ε2_from_800_to_2500_nm": 48}, "ground_state": {"method": "r²SCAN", "program": "dft", "energy_above_hull_meV_per_atom": 127, "magnetic_order": "none"}, "notes_on_the_results": {"notes": ["The free electrons' plasma energy is 5.06 eV (5.0 across c and 5.1 along c). The mean ε₁ first rises through zero at 1.89 eV, but with an ε₂ of 20 that is too damped to count as a plasmon. The mean ε has no plasmon up to 24 eV.", "The mean ε₂ of the transitions between bands is already over 1 at 0.3 eV, the lowest energy that is looked at, so no onset is given.", "The absorption of a small sphere of it in water has no strong, clear peak between 0.5 and 5 eV, but rises to 44 μm² per μm³ by 5 eV. The sphere's plasmon needs ε₁ near −3.5 and a small ε₂.", "From 5.44 eV to 6.67 eV, ε₁ is negative for one polarisation and positive for another, and that is the widest of several such stretches. But to count as hyperbolic it has to be larger in size than ε₂ in both, and no such range is 0.05 eV wide. Within that stretch it comes nearest at 6.16 eV, where ε is −0.77 + 10i across c and 1.7 + 9.3i along c.", "The remaining notes are on the crystal's structure and ground state.", "Another structure of this formula, one from the Materials Project in space group Pbcn, lies 16 meV per atom below the crystal."]}, "run_times": {"this_property": ["r²SCAN single point with independent-particle optics (9 atoms, 9×9×9 k-mesh, 67 empty bands): 28 min on 4 vCPUs (Intel Xeon)."]}}